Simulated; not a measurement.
{"formula": "Y5CSe4", "space_group": "I4/mmm", "property": "plasma frequency and Fermi velocity", "method": {"name": "r²SCAN", "program": "The DFT code and BoltzTraP2 26.3.1", "known_error": "In our tests on 28 metals, its plasma frequencies missed the measured ones by 13% in the median and were mostly too high, most of all in the magnets Fe and FeSn, at 1.7 and 2.6 times the measured."}, "notes": ["BoltzTraP2 interpolated the bands from 245 irreducible k-points. The sums over the Fermi surface are at 300 K, without spin–orbit coupling. The plasma frequency is Drude's, unscreened. All electrons are taken to have one mean free path λ, which isn't calculated. Correlations that make electrons heavier are left out."], "values": {"plasma_frequency_eV": 3.95, "rms_fermi_velocity_1e5_m_per_s": 6.39, "resistivity_times_mean_free_path_1e-16_ohm_m2": 20.7, "lowest_plasma_frequency_eV": 1.78, "highest_plasma_frequency_eV": 4.67, "resistivity_times_mean_free_path_along_best_axis_1e-16_ohm_m2": 15.1, "resistivity_times_mean_free_path_along_worst_axis_1e-16_ohm_m2": 79.4}, "structure": {"cell": {"a": 3.979, "c": 28.646}, "sites": [["Y", "2a", 0, 0, 0], ["Y", "4e", 0, 0, 0.2056], ["Y", "4e", 0, 0, 0.4178], ["C", "2b", 0, 0, 0.5], ["Se", "4e", 0, 0, 0.1004], ["Se", "4e", 0, 0, 0.3071]], "relaxed_in": "r²SCAN", "starting_structure": "a calculated one from the Alexandria database"}, "ground_state": {"method": "r²SCAN", "program": "dft", "energy_above_hull_meV_per_atom": 83, "magnetic_order": "none"}, "notes_on_the_results": {"notes": ["The plasma frequency is 4.67 eV in the ab plane and 1.78 along c, with a root mean square of 3.95. On their own k-mesh, these sums have 0.33 states per eV and atom at the Fermi level.", "The resistivity times λ is 15.1 × 10⁻¹⁶ Ω m² in the ab plane and 79.4 along c, with a harmonic mean of 20.7.", "The remaining notes are on the crystal's structure and ground state.", "Another structure of this formula, one from OQMD in space group I4/m, lies 54 meV per atom below the crystal."]}, "run_times": {"this_property": ["r²SCAN single point with band energies (10 atoms, 200 k-points, bands at 45 k-points): 21 s on 4 vCPUs (Intel Xeon).", "r²SCAN single point with band energies, 4 runs (10 atoms, 200 k-points): from 6 s (bands at 119 k-points) to 28 s (bands at 320 k-points) on 16 vCPUs, summing to 70 s.", "BoltzTraP2, band interpolation and Boltzmann transport, 3 runs (10 atoms, 5 bands): from 4 s (45 irreducible k-points) to 5 s (245 irreducible k-points) on 4 vCPUs (AMD EPYC), summing to 13 s.", "Together these used 21 vCPU-minutes."]}}